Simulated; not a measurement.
{"formula": "Ti2IrIn", "space_group": "P4/mmm", "property": "Bader charges", "method": {"name": "r²SCAN, with Bader's analysis of the density", "program": "our DFT code", "known_error": "In our tests on over 100 crystals, our DFT code's and VASP's mean charges of an element differed by 0.01 e in the median, and by about 0.3 e at most, in perchlorates, where our DFT code's match a calculation with all the electrons."}, "notes": ["A Bader charge is not an oxidation state: in a salt it's usually smaller, and in an alloy it also counts how the atoms share the space.", "Our own script averages the atoms' charges, and gives any maximum of the density on a bond between two like atoms of a non-metal or metalloid to those atoms.", "Electrons between the atoms, as in an electride, count as an atom's unless the density has a maximum there.", "The values leave out spin–orbit coupling.", "The remaining notes are on the crystal's structure and ground state.", "r²SCAN can give a metal moments that are too large, or that the real one lacks, and can choose the wrong order."], "values": {"mean_charges_e": {"Ti": 1.26, "Ir": -1.72, "In": -0.79}, "mean_basin_volumes_Å3": {"Ti": 11.1, "Ir": 21.9, "In": 24.3}}, "structure": {"cell": {"a": 2.916, "c": 8.041}, "sites": [["Ti", "2g", 0, 0, 0.2143], ["Ir", "1c", 0.5, 0.5, 0], ["In", "1d", 0.5, 0.5, 0.5]], "relaxed_in": "r²SCAN", "starting_structure": "a calculated one from the Alexandria database"}, "ground_state": {"method": "r²SCAN", "program": "our DFT code", "energy_above_hull_meV_per_atom": 25, "magnetic_order": "antiferromagnetic"}, "run_times": {"this_property": ["Our DFT code, r²SCAN single point with Bader charges (4 atoms, 3,072 k-points, spin-polarised): 1.9 min on 4 vCPUs (AMD EPYC)."]}}